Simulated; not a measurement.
{"formula": "K3Ca2UO6", "space_group": "C2/m", "property": "lattice thermal conductivity", "of": {"temperature_K": 300}, "method": {"name": "the phonons' Boltzmann equation with three-phonon, four-phonon and isotope scattering but none by spins, and wave-like tunnelling between branches, on forces from r²SCAN+U", "program": "The DFT code, phono3py 4.13 and FourPhonon 1.3, with our own scripts for the force constants", "known_error": "In our test of r²SCAN near 300 K on 44 crystals that are bonded in three dimensions, it lay typically 13% above single crystals' measured values and 50% above polycrystals', and one in ten was off by a factor of 2. None of those was a metal or a magnet, or held hydrogen."}, "notes": ["The crystal is taken as perfectly ordered, and any mixing of its elements on one kind of site, as in a solid solution, would usually lower the conductivity, and greatly if their masses differ widely.", "The conductivity is a mean over directions, for the perfect lattice as it is at 0 K, whether or not that survives to this temperature.", "The force constants were fitted to the forces in 118 randomly displaced supercells, with Born charges found by perturbation theory with PBEsol+U, on the crystal as relaxed in that, with a U of 4 eV on uranium.", "The forces are those of the ferromagnetic state that was calculated, at 0 K. Heat that the spins carry is left out, and so is their scattering of phonons. That scattering would lower the lattice's part, above all where the spins are disordered. In our test at 300 K, MnF₂, MnO and MnTe, and NiO and Fe₂O₃ with a U, came out at 0.7 to 1.4 times their measured conductivities, but Cr₂O₃ at 3.4 times.", "The strongest bonds set the cubic forces' share, which says little of a loosely held atom.", "The carriers' medians are weighted by the heat that each mode carries, and that of the free path needn't be the product of the other two. These medians follow whichever modes still carry the heat, so more scattering can raise them.", "Branches are counted from the lowest at each wavevector.", "The phonons' mesh has 810 wavevectors, and a listed mode's share of the heat is that of all its equivalent wavevectors together. The modes nearest Γ also stand for the longer waves that the mesh misses, so their shares, and those of the lowest frequencies, depend on the mesh.", "Tunnelling between branches is in the conductivity, and is left out of the shares of the heat and of the medians.", "An element's sites are numbered in the order in which the structure lists them.", "The heat capacity and the diffusivity too are the vibrations' alone.", "Wavevectors q are in the reciprocal axes of the conventional cell.", "The vibrations are calculated without spin–orbit coupling, which can shift them with such heavy atoms.", "The remaining notes are on the crystal's structure and ground state.", "The ground state's moments on uranium are the spins alone, without the orbital moments that spin–orbit coupling brings. The real moments on uranium, and their order, may be quite different, or they may vanish.", "In our tests on UO₂, CeO₂ and CeF₃, the gap in r²SCAN+U was about 1 to 3 eV too narrow (against the measured gaps in Chen and Kaltsoyannis, J. Phys. Chem. C 126, 11426, 2022; Lukens et al., Chemical Science, 2023; and Itoh et al., Journal of Luminescence, 2009).", "With spin–orbit coupling a gap in r²SCAN+U is usually too narrow, so it needn't be nearer the real one than the gap without.", "r²SCAN+U can choose the wrong magnetic order, or give one to a crystal that really has none."], "caution": "The crystal's structure or ground state is in some doubt; see the notes after the results.", "values": {"conductivity_W_per_m_K": 4.4, "conductivity_by_axis_W_per_m_K": {"a": 4.9, "b": 4.4, "c": 3.9}, "principal_conductivities_W_per_m_K": [3.8, 4.4, 4.9], "isotopically_pure_conductivity_W_per_m_K": 4.4, "conductivity_in_100_nm_grains_W_per_m_K": 3.1, "conductivity_by_axis_within_one_100_nm_grain_W_per_m_K": {"a": 3.5, "b": 3.2, "c": 2.6}, "frequency_below_which_heat_is_carried_in_100_nm_grains_cm-1": {"50%": 75, "90%": 375}, "percent_of_heat_by_the_lowest_three_branches_in_100_nm_grains": 65, "lattice_thermal_diffusivity_mm2_per_s": 2.0, "isochoric_heat_capacity_MJ_per_m3_K": 2.21, "heat_carriers": {"median_free_path_nm": 29, "median_speed_km_per_s": 2.9, "median_lifetime_ps": 9.2, "percent_of_heat_capacity_that_carries_half_the_heat": 0.98}, "frequency_below_which_heat_is_carried_cm-1": {"50%": 62, "90%": 232}, "percent_of_heat_by_frequency_cm-1": {"0 to 50": 37, "50 to 100": 39, "100 to 150": 9, "150 to 200": 3, "200 to 250": 4, "250 to 300": 0, "300 to 350": 1, "350 to 400": 1, "400 to 450": 4, "over 450": 3}, "percent_of_heat_by_branch": {"1": 20, "2": 32, "3": 23, "4": 3, "5": 2, "6": 1, "7 to 36": 20}, "modes_that_carry_the_most_heat": [{"branch": 3, "at": "q = (1/9, 0, 0)", "equivalent_wavevectors": 2, "frequency_cm-1": 37, "speed_km_per_s": 5.7, "lifetime_ps": 40, "percent_of_heat": 3.0}, {"branch": 3, "at": "q = (0, 0, 1/9)", "equivalent_wavevectors": 2, "frequency_cm-1": 32, "speed_km_per_s": 5.2, "lifetime_ps": 44, "percent_of_heat": 2.6}, {"branch": 2, "at": "q = (0, 1/5, 1/9)", "equivalent_wavevectors": 4, "frequency_cm-1": 30, "speed_km_per_s": 3.4, "lifetime_ps": 54, "percent_of_heat": 2.5}, {"branch": 1, "at": "q = (1/9, 0, −1/9)", "equivalent_wavevectors": 2, "frequency_cm-1": 23, "speed_km_per_s": 3.2, "lifetime_ps": 91, "percent_of_heat": 2.1}, {"branch": 3, "at": "q = (0, 1/5, 0)", "equivalent_wavevectors": 2, "frequency_cm-1": 37, "speed_km_per_s": 5.6, "lifetime_ps": 26, "percent_of_heat": 2.0}, {"branch": 3, "at": "q = (1/9, 1/5, −1/9)", "equivalent_wavevectors": 4, "frequency_cm-1": 53, "speed_km_per_s": 5.3, "lifetime_ps": 17, "percent_of_heat": 1.9}, {"branch": 2, "at": "q = (1/9, 0, −1/9)", "equivalent_wavevectors": 2, "frequency_cm-1": 24, "speed_km_per_s": 3.4, "lifetime_ps": 68, "percent_of_heat": 1.9}, {"branch": 2, "at": "q = (1/9, 1/5, 0)", "equivalent_wavevectors": 4, "frequency_cm-1": 30, "speed_km_per_s": 3.3, "lifetime_ps": 38, "percent_of_heat": 1.6}], "heat_capacity_weighted_anharmonic_linewidth_percent_of_frequency": 1.9, "cubic_forces_at_classical_thermal_displacements_percent_of_harmonic": 17, "four_phonon_percent_of_heat_carrying_phonons_scattering": 6, "tunnelling_percent_of_conductivity": 5}, "structure": {"cell": {"a": 6.022, "b": 10.425, "c": 6.484, "beta": 108.01}, "sites": [["K", "2a", 0, 0, 0], ["K", "4g", 0, 0.3275, 0], ["Ca", "4h", 0, 0.1664, 0.5], ["U", "2d", 0, 0.5, 0.5], ["O", "4i", 0.2578, 0, 0.6895], ["O", "8j", 0.2163, 0.3468, 0.689]], "relaxed_in": "r²SCAN+U (U = 1 eV on uranium)", "starting_structure": "a calculated one from the Alexandria database"}, "ground_state": {"method": "r²SCAN+U", "program": "dft", "energy_above_hull_meV_per_atom": 0, "magnetic_order": "ferromagnetic", "kind_of_order_is_decided_in_this_method": false}, "notes_on_the_results": {"notes": ["The direction of the lowest principal value lies 2° from the normal to a and b.", "The conductivity would be 8% higher without four-phonon scattering, and unchanged in the relaxation-time approximation.", "Our own correction for the longest sound waves, which phono3py's mesh samples poorly, gives 12% of the conductivity.", "The grains' walls are taken to scatter every phonon. The conductivity in grains includes 0.23 W/(m K) of tunnelling, which was calculated again with the walls' scattering added to the modes' widths. The values by axis within one grain include tunnelling.", "Tunnelling isn't calculated again for the mean values without four-phonon scattering and with one isotope of each element, but is held at 0.23 W/(m K).", "By the fitted force constants, the lowest optical mode at Γ is 92 cm⁻¹, moving the atoms mostly along a, with 81% of its kinetic energy on K (56% on K1 and 25% on K2) and 13% on U; and the lowest mode of the waves that double the cell, at q = (0, 0, 1/2), is 53 cm⁻¹, moving the atoms mostly along b, with 61% of its kinetic energy on U, 19% on Ca and 19% on O (13% on O2). A mode can be low because its atoms are heavy, so these shares needn't show which atom is held most loosely.", "A separate calculation of its harmonic spectrum, by frozen waves, found no imaginary mode at its own wavevectors.", "The remaining notes are on the crystal's structure and ground state.", "The magnetic order is undecided, since the lowest states are too close to rank with confidence."]}, "run_times": {"this_property": ["Drawing of randomly displaced supercells: 2 s on 4 vCPUs (AMD EPYC).", "r²SCAN+U single point, 102 runs (spin-polarised): from 16 s (36 atoms, 2×2×2 k-mesh) to 4.2 min (60 atoms, 9 k-points) on 16 vCPUs, summing to 1.8 h.", "r²SCAN+U single point, 20 runs (spin-polarised): from 68 s (36 atoms, 4 k-points) to 3.1 min (60 atoms, 2 k-points) on 4 vCPUs (Intel Xeon), summing to 41 min.", "PBEsol+U single point, 5 runs (12 atoms, spin-polarised): from 12 s (30 k-points, light settings) to 82 s (192 k-points) on 4 vCPUs (Intel Xeon), summing to 2.8 min.", "PBEsol+U search for the lowest filling of the orbitals, 2 runs (12 atoms, 18 k-points, spin-polarised, light settings): 9 to 88 s each on 4 vCPUs (Intel Xeon).", "PBEsol+U relaxation (12 atoms, 48 k-points, spin-polarised, 6 steps): 2.0 min on 4 vCPUs (Intel Xeon).", "PBEsol+U single point with band energies, 3 runs (12 atoms, 192 k-points, spin-polarised): from 6 s (bands at 15 k-points) to 25 s (bands at 84 k-points) on 16 vCPUs, summing to 51 s.", "PBEsol+U DFPT permittivity and Born charges with their ground state (12 atoms, 60 k-points, 240-point k-mesh for the field's response in a reduced basis, 400-point k-mesh for the sum of the electric susceptibility, spin-polarised): 3.8 min on 16 vCPUs (Intel Xeon).", "phono3py and FourPhonon, phonon Boltzmann transport with three-phonon scattering and randomly sampled four-phonon processes, after a fit of force constants to given forces (12 atoms, 810 three-phonon q-points): 6.7 min on 16 vCPUs (AMD EPYC).", "Together these used 34 vCPU-hours."]}}